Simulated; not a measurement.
{"series": "Gases splitting across Si–C in hydrogenated amorphous silicon carbide (SiC:H) with 42% H", "what_changes": "the gas", "about": "These values are gathered from the members' own records, and the series may have further members that aren't given here. A pair of members is compared in the methods that have both. The methods disagree on it if two put it in opposite orders, each by more than any stated margin, and it's otherwise too close to tell if one is within that margin. Signs are counted likewise. A percentage is null where the mean size is within the margin. Agreement between methods doesn't show that they're right.", "quantities": [{"quantity": "the lowest top over the free gas, in eV", "methods_and_checks": ["Plane-wave PAW DFT in VASP 6.6.1, at Γ, in periodic amorphous cells with no surface, which a learned potential quenched or annealed and DFT relaxed. The learned potential PET-MAD searched the bonds, and r²SCAN+rVV10 repeated a few. The other methods are single points at its structures. A molecule H–Y splits across a bond M–X, to give M–Y and X–H. It reacts, with no second one to help it, and energies have no zero-point term. A top is a path's highest saddle, and its barrier counts from the lowest minimum found before it, inside the film. A lowest value is among the few bonds that DFT repeated, and a typical one is a mean over about three near the potential's median. Energies over the free gas include the strain of making room in a cell of fixed volume, which a surface would spare, and which can outweigh the bonds' own energies in a dense film or for a large molecule. At a metal, Y usually ends among several cations, of which M is only one and needn't be the nearest, so a film's different bonds can give much the same products. In a silicate X may have no second Si, so that the reaction there cuts no bridge between two Si. These reactions missed our thin check against measurements: the lowest energies of reaction were about 1.1 eV (530%) too low, the measured ones lay between our lowest and typical ones, and one of three orders was wrong. In small molecules all four functionals put such tops about 0.2 eV (15%) under CCSD(T)'s, so their agreement doesn't bound the error. A typical value is also unsure by about 0.2 eV (11 to 27%), from the choice of bonds. In films with a metal, a harder search moved values by up to 0.4 eV (about half their size), and a large molecule's typical ones by far more."], "members": [{"member": "H₂", "r²SCAN+rVV10": 1.9, "r²SCAN": 1.99, "rev-vdW-DF2": 2.0}, {"member": "NH₃", "note": "Of the 5 bonds studied, the molecule falls apart with no barrier once it's put there at 1. The lowest start with no barrier lies about 0.8 eV over the free gas, in r²SCAN+rVV10."}, {"member": "H₂O", "r²SCAN+rVV10": 0.98, "r²SCAN": 1.2, "rev-vdW-DF2": 1.1, "PBE0-D3(BJ)": 1.0}, {"member": "CH₃OH", "note": "M and X stay bonded.", "r²SCAN+rVV10": 1.1, "r²SCAN": 1.52, "rev-vdW-DF2": 1.07, "PBE0-D3(BJ)": 1.18}, {"member": "HF", "r²SCAN+rVV10": 0.51, "r²SCAN": 0.66, "rev-vdW-DF2": 0.54, "PBE0-D3(BJ)": 0.68}, {"member": "H₂S", "r²SCAN+rVV10": 1.35, "r²SCAN": 1.71, "rev-vdW-DF2": 1.34, "PBE0-D3(BJ)": 1.23}, {"member": "HCl", "note": "By the potential, the molecule splits at another bond first at 5 of 24 random bonds, so it may have easier ways to react.", "r²SCAN+rVV10": 0.45, "r²SCAN": 0.78, "rev-vdW-DF2": 0.45, "PBE0-D3(BJ)": 0.46}, {"member": "HBr", "r²SCAN+rVV10": 0.48, "r²SCAN": 0.85, "rev-vdW-DF2": 0.48, "PBE0-D3(BJ)": 0.37}]}, {"quantity": "the barrier at the bond with the lowest top, in eV", "methods_and_checks": ["Plane-wave PAW DFT in VASP 6.6.1, at Γ, in periodic amorphous cells with no surface, which a learned potential quenched or annealed and DFT relaxed. The learned potential PET-MAD searched the bonds, and r²SCAN+rVV10 repeated a few. The other methods are single points at its structures. A molecule H–Y splits across a bond M–X, to give M–Y and X–H. It reacts, with no second one to help it, and energies have no zero-point term. A top is a path's highest saddle, and its barrier counts from the lowest minimum found before it, inside the film. A lowest value is among the few bonds that DFT repeated, and a typical one is a mean over about three near the potential's median. Energies over the free gas include the strain of making room in a cell of fixed volume, which a surface would spare, and which can outweigh the bonds' own energies in a dense film or for a large molecule. At a metal, Y usually ends among several cations, of which M is only one and needn't be the nearest, so a film's different bonds can give much the same products. In a silicate X may have no second Si, so that the reaction there cuts no bridge between two Si. These reactions missed our thin check against measurements: the lowest energies of reaction were about 1.1 eV (530%) too low, the measured ones lay between our lowest and typical ones, and one of three orders was wrong. In small molecules all four functionals put such tops about 0.2 eV (15%) under CCSD(T)'s, so their agreement doesn't bound the error. A typical value is also unsure by about 0.2 eV (11 to 27%), from the choice of bonds. In films with a metal, a harder search moved values by up to 0.4 eV (about half their size), and a large molecule's typical ones by far more."], "members": [{"member": "H₂", "r²SCAN+rVV10": 1.16, "r²SCAN": 1.16, "rev-vdW-DF2": 1.21, "PBE0-D3(BJ)": 1.2}, {"member": "NH₃", "note": "Of the 5 bonds studied, the molecule falls apart with no barrier once it's put there at 1."}, {"member": "H₂O", "r²SCAN+rVV10": 0.96, "r²SCAN": 0.99, "rev-vdW-DF2": 0.97, "PBE0-D3(BJ)": 0.97}, {"member": "CH₃OH", "note": "M and X stay bonded.", "r²SCAN+rVV10": 1.38, "r²SCAN": 1.41, "rev-vdW-DF2": 1.22, "PBE0-D3(BJ)": 1.46}, {"member": "HF", "r²SCAN+rVV10": 0.94, "r²SCAN": 0.93, "rev-vdW-DF2": 0.89, "PBE0-D3(BJ)": 1.01}, {"member": "H₂S", "r²SCAN+rVV10": 1.3, "r²SCAN": 1.32, "rev-vdW-DF2": 1.21, "PBE0-D3(BJ)": 1.31}, {"member": "HCl", "note": "By the potential, the molecule splits at another bond first at 5 of 24 random bonds, so it may have easier ways to react.", "r²SCAN+rVV10": 0.66, "r²SCAN": 0.64, "rev-vdW-DF2": 0.63, "PBE0-D3(BJ)": 0.71}, {"member": "HBr", "note": "It counts from a minimum at which the reaction has already begun.", "r²SCAN+rVV10": 0.52, "r²SCAN": 0.51, "rev-vdW-DF2": 0.49, "PBE0-D3(BJ)": 0.55}], "agreement": {"margin": 0.1, "all methods": {"on_each_member's_sign": {"agree": 7, "disagree": 0}, "on_each_pair's_order": {"agree": 17, "disagree": 0, "too_close_to_tell": 4}}, "r²SCAN against r²SCAN+rVV10": {"on_each_member's_sign": {"agree": 7, "disagree": 0}, "on_each_pair's_order": {"agree": 19, "disagree": 0, "too_close_to_tell": 2}, "mean_difference": 0.00571, "mean_absolute_difference_as_percent_of_the_mean_size": 1.7, "mean_absolute_difference_in_changes_between_members_as_percent_of_their_mean_size": 6.4}, "rev-vdW-DF2 against r²SCAN+rVV10": {"on_each_member's_sign": {"agree": 7, "disagree": 0}, "on_each_pair's_order": {"agree": 17, "disagree": 0, "too_close_to_tell": 4}, "mean_difference": -0.0429, "mean_absolute_difference_as_percent_of_the_mean_size": 6.1, "mean_absolute_difference_in_changes_between_members_as_percent_of_their_mean_size": 20.8}, "PBE0-D3(BJ) against r²SCAN+rVV10": {"on_each_member's_sign": {"agree": 7, "disagree": 0}, "on_each_pair's_order": {"agree": 19, "disagree": 0, "too_close_to_tell": 2}, "mean_difference": 0.0414, "mean_absolute_difference_as_percent_of_the_mean_size": 4.2, "mean_absolute_difference_in_changes_between_members_as_percent_of_their_mean_size": 8.6}}}, {"quantity": "the lowest energy of reaction, in eV", "methods_and_checks": ["Plane-wave PAW DFT in VASP 6.6.1, at Γ, in periodic amorphous cells with no surface, which a learned potential quenched or annealed and DFT relaxed. The learned potential PET-MAD searched the bonds, and r²SCAN+rVV10 repeated a few. The other methods are single points at its structures. A molecule H–Y splits across a bond M–X, to give M–Y and X–H. It reacts, with no second one to help it, and energies have no zero-point term. A top is a path's highest saddle, and its barrier counts from the lowest minimum found before it, inside the film. A lowest value is among the few bonds that DFT repeated, and a typical one is a mean over about three near the potential's median. Energies over the free gas include the strain of making room in a cell of fixed volume, which a surface would spare, and which can outweigh the bonds' own energies in a dense film or for a large molecule. At a metal, Y usually ends among several cations, of which M is only one and needn't be the nearest, so a film's different bonds can give much the same products. In a silicate X may have no second Si, so that the reaction there cuts no bridge between two Si. These reactions missed our thin check against measurements: the lowest energies of reaction were about 1.1 eV (530%) too low, the measured ones lay between our lowest and typical ones, and one of three orders was wrong. In small molecules all four functionals put such tops about 0.2 eV (15%) under CCSD(T)'s, so their agreement doesn't bound the error. A typical value is also unsure by about 0.2 eV (11 to 27%), from the choice of bonds. In films with a metal, a harder search moved values by up to 0.4 eV (about half their size), and a large molecule's typical ones by far more."], "members": [{"member": "H₂", "r²SCAN+rVV10": -0.84, "r²SCAN": -0.78, "rev-vdW-DF2": -0.65, "PBE0-D3(BJ)": -0.91}, {"member": "NH₃", "r²SCAN+rVV10": -1.15, "r²SCAN": -0.91, "rev-vdW-DF2": -0.97, "PBE0-D3(BJ)": -1.1}, {"member": "H₂O", "r²SCAN+rVV10": -1.7, "r²SCAN": -1.51, "rev-vdW-DF2": -1.47, "PBE0-D3(BJ)": -1.56}, {"member": "CH₃OH", "r²SCAN+rVV10": -1.73, "r²SCAN": -1.29, "rev-vdW-DF2": -1.51, "PBE0-D3(BJ)": -1.65}, {"member": "HF", "r²SCAN+rVV10": -2.15, "r²SCAN": -2.03, "rev-vdW-DF2": -1.9, "PBE0-D3(BJ)": -1.96}, {"member": "H₂S", "r²SCAN+rVV10": -1.1, "r²SCAN": -0.71, "rev-vdW-DF2": -1.02, "PBE0-D3(BJ)": -1.21}, {"member": "HCl", "r²SCAN+rVV10": -1.66, "r²SCAN": -1.33, "rev-vdW-DF2": -1.54, "PBE0-D3(BJ)": -1.68}, {"member": "HBr", "r²SCAN+rVV10": -1.53, "r²SCAN": -1.14, "rev-vdW-DF2": -1.42, "PBE0-D3(BJ)": -1.64}], "agreement": {"margin": 0.1, "all methods": {"on_each_member's_sign": {"agree": 8, "disagree": 0}, "on_each_pair's_order": {"agree": 20, "disagree": 2, "too_close_to_tell": 6}}, "r²SCAN against r²SCAN+rVV10": {"on_each_member's_sign": {"agree": 8, "disagree": 0}, "on_each_pair's_order": {"agree": 23, "disagree": 0, "too_close_to_tell": 5}, "mean_difference": 0.27, "mean_absolute_difference_as_percent_of_the_mean_size": 18.2, "mean_absolute_difference_in_changes_between_members_as_percent_of_their_mean_size": 33.3}, "rev-vdW-DF2 against r²SCAN+rVV10": {"on_each_member's_sign": {"agree": 8, "disagree": 0}, "on_each_pair's_order": {"agree": 22, "disagree": 0, "too_close_to_tell": 6}, "mean_difference": 0.172, "mean_absolute_difference_as_percent_of_the_mean_size": 11.6, "mean_absolute_difference_in_changes_between_members_as_percent_of_their_mean_size": 14.9}, "PBE0-D3(BJ) against r²SCAN+rVV10": {"on_each_member's_sign": {"agree": 8, "disagree": 0}, "on_each_pair's_order": {"agree": 21, "disagree": 0, "too_close_to_tell": 7}, "mean_difference": 0.0187, "mean_absolute_difference_as_percent_of_the_mean_size": 6.5, "mean_absolute_difference_in_changes_between_members_as_percent_of_their_mean_size": 27.4}}}, {"quantity": "a typical top over the free gas, in eV", "methods_and_checks": ["Plane-wave PAW DFT in VASP 6.6.1, at Γ, in periodic amorphous cells with no surface, which a learned potential quenched or annealed and DFT relaxed. The learned potential PET-MAD searched the bonds, and r²SCAN+rVV10 repeated a few. The other methods are single points at its structures. A molecule H–Y splits across a bond M–X, to give M–Y and X–H. It reacts, with no second one to help it, and energies have no zero-point term. A top is a path's highest saddle, and its barrier counts from the lowest minimum found before it, inside the film. A lowest value is among the few bonds that DFT repeated, and a typical one is a mean over about three near the potential's median. Energies over the free gas include the strain of making room in a cell of fixed volume, which a surface would spare, and which can outweigh the bonds' own energies in a dense film or for a large molecule. At a metal, Y usually ends among several cations, of which M is only one and needn't be the nearest, so a film's different bonds can give much the same products. In a silicate X may have no second Si, so that the reaction there cuts no bridge between two Si. These reactions missed our thin check against measurements: the lowest energies of reaction were about 1.1 eV (530%) too low, the measured ones lay between our lowest and typical ones, and one of three orders was wrong. In small molecules all four functionals put such tops about 0.2 eV (15%) under CCSD(T)'s, so their agreement doesn't bound the error. A typical value is also unsure by about 0.2 eV (11 to 27%), from the choice of bonds. In films with a metal, a harder search moved values by up to 0.4 eV (about half their size), and a large molecule's typical ones by far more."], "members": [{"member": "H₂", "note": "It's over 3 bonds.", "r²SCAN+rVV10": 2.82, "r²SCAN": 2.93, "rev-vdW-DF2": 2.76, "PBE0-D3(BJ)": 2.8}, {"member": "NH₃", "note": "It's over 3 bonds.", "r²SCAN+rVV10": 3.65, "r²SCAN": 3.93, "rev-vdW-DF2": 3.6, "PBE0-D3(BJ)": 3.65}, {"member": "H₂O", "note": "It's over 3 bonds.", "r²SCAN+rVV10": 2.54, "r²SCAN": 2.77, "rev-vdW-DF2": 2.53, "PBE0-D3(BJ)": 2.67}, {"member": "CH₃OH", "note": "It's over 3 bonds. A doubt at one of them: The path's stretches weren't all joined by saddles' own descents, so it may have a further hump.", "r²SCAN+rVV10": 2.97, "r²SCAN": 3.4, "rev-vdW-DF2": 2.97, "PBE0-D3(BJ)": 3.01}, {"member": "HF", "note": "It's over 3 bonds. A doubt at one of them: The path's stretches weren't all joined by saddles' own descents, so it may have a further hump. A doubt at one of them: The path's stretches weren't all joined by saddles' own descents, so it may have a further hump.", "r²SCAN+rVV10": 1.91, "r²SCAN": 2.07, "rev-vdW-DF2": 1.89, "PBE0-D3(BJ)": 2.08}, {"member": "H₂S", "note": "It's over 3 bonds. The potential found a path of this reaction's own at only 12 of 24 random bonds.", "r²SCAN+rVV10": 3.17, "r²SCAN": 3.54, "rev-vdW-DF2": 3.03, "PBE0-D3(BJ)": 3.07}, {"member": "HCl", "note": "It's over 3 bonds. The potential found a path of this reaction's own at only 12 of 24 random bonds. A doubt at one of them: The path's stretches weren't all joined by saddles' own descents, so it may have a further hump.", "r²SCAN+rVV10": 2.59, "r²SCAN": 2.9, "rev-vdW-DF2": 2.51, "PBE0-D3(BJ)": 2.5}, {"member": "HBr", "note": "It's over 3 bonds. The potential found a path of this reaction's own at only 9 of 24 random bonds. A doubt at one of them: The path's stretches weren't all joined by saddles' own descents, so it may have a further hump. A doubt at one of them: The path's stretches weren't all joined by saddles' own descents, so it may have a further hump. A doubt at one of them: The path's stretches weren't all joined by saddles' own descents, so it may have a further hump.", "r²SCAN+rVV10": 2.53, "r²SCAN": 2.9, "rev-vdW-DF2": 2.44, "PBE0-D3(BJ)": 2.33}], "agreement": {"margin": 0.1, "all methods": {"on_each_member's_sign": {"agree": 8, "disagree": 0}, "on_each_pair's_order": {"agree": 22, "disagree": 2, "too_close_to_tell": 4}}, "r²SCAN against r²SCAN+rVV10": {"on_each_member's_sign": {"agree": 8, "disagree": 0}, "on_each_pair's_order": {"agree": 23, "disagree": 0, "too_close_to_tell": 5}, "mean_difference": 0.283, "mean_absolute_difference_as_percent_of_the_mean_size": 10.2, "mean_absolute_difference_in_changes_between_members_as_percent_of_their_mean_size": 22.1}, "rev-vdW-DF2 against r²SCAN+rVV10": {"on_each_member's_sign": {"agree": 8, "disagree": 0}, "on_each_pair's_order": {"agree": 24, "disagree": 0, "too_close_to_tell": 4}, "mean_difference": -0.0563, "mean_absolute_difference_as_percent_of_the_mean_size": 2.0, "mean_absolute_difference_in_changes_between_members_as_percent_of_their_mean_size": 9.3}, "PBE0-D3(BJ) against r²SCAN+rVV10": {"on_each_member's_sign": {"agree": 8, "disagree": 0}, "on_each_pair's_order": {"agree": 24, "disagree": 0, "too_close_to_tell": 4}, "mean_difference": -0.00875, "mean_absolute_difference_as_percent_of_the_mean_size": 3.4, "mean_absolute_difference_in_changes_between_members_as_percent_of_their_mean_size": 24.6}}}, {"quantity": "a typical barrier, in eV", "methods_and_checks": ["Plane-wave PAW DFT in VASP 6.6.1, at Γ, in periodic amorphous cells with no surface, which a learned potential quenched or annealed and DFT relaxed. The learned potential PET-MAD searched the bonds, and r²SCAN+rVV10 repeated a few. The other methods are single points at its structures. A molecule H–Y splits across a bond M–X, to give M–Y and X–H. It reacts, with no second one to help it, and energies have no zero-point term. A top is a path's highest saddle, and its barrier counts from the lowest minimum found before it, inside the film. A lowest value is among the few bonds that DFT repeated, and a typical one is a mean over about three near the potential's median. Energies over the free gas include the strain of making room in a cell of fixed volume, which a surface would spare, and which can outweigh the bonds' own energies in a dense film or for a large molecule. At a metal, Y usually ends among several cations, of which M is only one and needn't be the nearest, so a film's different bonds can give much the same products. In a silicate X may have no second Si, so that the reaction there cuts no bridge between two Si. These reactions missed our thin check against measurements: the lowest energies of reaction were about 1.1 eV (530%) too low, the measured ones lay between our lowest and typical ones, and one of three orders was wrong. In small molecules all four functionals put such tops about 0.2 eV (15%) under CCSD(T)'s, so their agreement doesn't bound the error. A typical value is also unsure by about 0.2 eV (11 to 27%), from the choice of bonds. In films with a metal, a harder search moved values by up to 0.4 eV (about half their size), and a large molecule's typical ones by far more."], "members": [{"member": "H₂", "note": "It's over 3 bonds.", "r²SCAN+rVV10": 2.8, "r²SCAN": 2.81, "rev-vdW-DF2": 2.73, "PBE0-D3(BJ)": 2.82}, {"member": "NH₃", "note": "It's over 3 bonds.", "r²SCAN+rVV10": 3.42, "r²SCAN": 3.45, "rev-vdW-DF2": 3.28, "PBE0-D3(BJ)": 3.46}, {"member": "H₂O", "note": "It's over 3 bonds.", "r²SCAN+rVV10": 2.88, "r²SCAN": 2.9, "rev-vdW-DF2": 2.76, "PBE0-D3(BJ)": 2.93}, {"member": "CH₃OH", "note": "It's over 3 bonds. A doubt at one of them: The path's stretches weren't all joined by saddles' own descents, so it may have a further hump.", "r²SCAN+rVV10": 2.89, "r²SCAN": 2.91, "rev-vdW-DF2": 2.74, "PBE0-D3(BJ)": 2.94}, {"member": "HF", "note": "It's over 3 bonds. A doubt at one of them: The path's stretches weren't all joined by saddles' own descents, so it may have a further hump. A doubt at one of them: The path's stretches weren't all joined by saddles' own descents, so it may have a further hump.", "r²SCAN+rVV10": 1.97, "r²SCAN": 1.98, "rev-vdW-DF2": 1.83, "PBE0-D3(BJ)": 2.05}, {"member": "H₂S", "note": "It's over 3 bonds. The potential found a path of this reaction's own at only 12 of 24 random bonds.", "r²SCAN+rVV10": 2.95, "r²SCAN": 2.97, "rev-vdW-DF2": 2.76, "PBE0-D3(BJ)": 3.01}, {"member": "HCl", "note": "It's over 3 bonds. The potential found a path of this reaction's own at only 12 of 24 random bonds. A doubt at one of them: The path's stretches weren't all joined by saddles' own descents, so it may have a further hump.", "r²SCAN+rVV10": 1.68, "r²SCAN": 1.69, "rev-vdW-DF2": 1.57, "PBE0-D3(BJ)": 1.7}, {"member": "HBr", "note": "It's over 3 bonds. The potential found a path of this reaction's own at only 9 of 24 random bonds. A doubt at one of them: The path's stretches weren't all joined by saddles' own descents, so it may have a further hump. A doubt at one of them: The path's stretches weren't all joined by saddles' own descents, so it may have a further hump. A doubt at one of them: The path's stretches weren't all joined by saddles' own descents, so it may have a further hump.", "r²SCAN+rVV10": 1.5, "r²SCAN": 1.51, "rev-vdW-DF2": 1.41, "PBE0-D3(BJ)": 1.49}], "agreement": {"margin": 0.1, "all methods": {"on_each_member's_sign": {"agree": 8, "disagree": 0}, "on_each_pair's_order": {"agree": 22, "disagree": 0, "too_close_to_tell": 6}}, "r²SCAN against r²SCAN+rVV10": {"on_each_member's_sign": {"agree": 8, "disagree": 0}, "on_each_pair's_order": {"agree": 23, "disagree": 0, "too_close_to_tell": 5}, "mean_difference": 0.0163, "mean_absolute_difference_as_percent_of_the_mean_size": 0.6, "mean_absolute_difference_in_changes_between_members_as_percent_of_their_mean_size": 1.0}, "rev-vdW-DF2 against r²SCAN+rVV10": {"on_each_member's_sign": {"agree": 8, "disagree": 0}, "on_each_pair's_order": {"agree": 22, "disagree": 0, "too_close_to_tell": 6}, "mean_difference": -0.126, "mean_absolute_difference_as_percent_of_the_mean_size": 5.0, "mean_absolute_difference_in_changes_between_members_as_percent_of_their_mean_size": 5.5}, "PBE0-D3(BJ) against r²SCAN+rVV10": {"on_each_member's_sign": {"agree": 8, "disagree": 0}, "on_each_pair's_order": {"agree": 23, "disagree": 0, "too_close_to_tell": 5}, "mean_difference": 0.0387, "mean_absolute_difference_as_percent_of_the_mean_size": 1.6, "mean_absolute_difference_in_changes_between_members_as_percent_of_their_mean_size": 4.1}}}, {"quantity": "a typical energy of reaction, in eV", "methods_and_checks": ["Plane-wave PAW DFT in VASP 6.6.1, at Γ, in periodic amorphous cells with no surface, which a learned potential quenched or annealed and DFT relaxed. The learned potential PET-MAD searched the bonds, and r²SCAN+rVV10 repeated a few. The other methods are single points at its structures. A molecule H–Y splits across a bond M–X, to give M–Y and X–H. It reacts, with no second one to help it, and energies have no zero-point term. A top is a path's highest saddle, and its barrier counts from the lowest minimum found before it, inside the film. A lowest value is among the few bonds that DFT repeated, and a typical one is a mean over about three near the potential's median. Energies over the free gas include the strain of making room in a cell of fixed volume, which a surface would spare, and which can outweigh the bonds' own energies in a dense film or for a large molecule. At a metal, Y usually ends among several cations, of which M is only one and needn't be the nearest, so a film's different bonds can give much the same products. In a silicate X may have no second Si, so that the reaction there cuts no bridge between two Si. These reactions missed our thin check against measurements: the lowest energies of reaction were about 1.1 eV (530%) too low, the measured ones lay between our lowest and typical ones, and one of three orders was wrong. In small molecules all four functionals put such tops about 0.2 eV (15%) under CCSD(T)'s, so their agreement doesn't bound the error. A typical value is also unsure by about 0.2 eV (11 to 27%), from the choice of bonds. In films with a metal, a harder search moved values by up to 0.4 eV (about half their size), and a large molecule's typical ones by far more."], "members": [{"member": "H₂", "note": "It's over 3 bonds.", "r²SCAN+rVV10": 0.61, "r²SCAN": 0.7, "rev-vdW-DF2": 0.66, "PBE0-D3(BJ)": 0.53}, {"member": "NH₃", "note": "It's over 3 bonds.", "r²SCAN+rVV10": 1.8, "r²SCAN": 2.07, "rev-vdW-DF2": 1.85, "PBE0-D3(BJ)": 1.8}, {"member": "H₂O", "note": "It's over 3 bonds.", "r²SCAN+rVV10": 0.6, "r²SCAN": 0.81, "rev-vdW-DF2": 0.72, "PBE0-D3(BJ)": 0.73}, {"member": "CH₃OH", "note": "It's over 3 bonds.", "r²SCAN+rVV10": 0.94, "r²SCAN": 1.37, "rev-vdW-DF2": 1.06, "PBE0-D3(BJ)": 1.03}, {"member": "HF", "note": "It's over 3 bonds.", "r²SCAN+rVV10": -0.3, "r²SCAN": -0.15, "rev-vdW-DF2": -0.11, "PBE0-D3(BJ)": -0.12}, {"member": "H₂S", "note": "It's over 3 bonds. The potential found a path of this reaction's own at only 12 of 24 random bonds.", "r²SCAN": 2.16, "rev-vdW-DF2": 1.78, "PBE0-D3(BJ)": 1.6}, {"member": "HCl", "note": "It's over 3 bonds. The potential found a path of this reaction's own at only 12 of 24 random bonds.", "r²SCAN+rVV10": 0.84, "r²SCAN": 1.13, "rev-vdW-DF2": 0.9, "PBE0-D3(BJ)": 0.72}, {"member": "HBr", "note": "It's over 3 bonds. The potential found a path of this reaction's own at only 9 of 24 random bonds.", "r²SCAN+rVV10": 1.31, "r²SCAN": 1.66, "rev-vdW-DF2": 1.29, "PBE0-D3(BJ)": 1.06}]}]}